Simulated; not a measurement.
{"formula": "C11H10MoNO4Pt", "space_group": "P-1", "property": "effective masses", "method": {"name": "r²SCAN+rVV10 without spin–orbit coupling or phonons, as the bare bands' conductivity masses, averaged over each edge's carriers at 300 K", "program": "The DFT code and BoltzTraP2 26.3.1"}, "notes": ["A carrier's mass is the harmonic mean over directions.", "The distance to the next band is the least at one k-point, among the states within 0.1 eV of the edge.", "A density-of-states mass gives the effective density of states at 300 K, and can lie under the conductivity mass where a band isn't parabolic.", "Values are capped at 50 mₑ. A heavier mass is only rough, and the interpolation's noise can make it far too light.", "Coordinates of k are in the reciprocal axes of the conventional cell."], "caution": "Some of these results are doubtful; see the notes after them.", "values": {"electron_mass_mₑ": 25, "electron_masses_by_direction_mₑ": {"at 18° from c": 13, "at 13° from the normal to the ac plane": 40, "at 9° from a": "over 50"}, "electron_density_of_states_mass_mₑ": 11, "effective_density_of_conduction_states_at_300_K_per_cm3": 9.7e+20, "conduction_bottom_at": "zone-boundary point k = (0, 0, 0.5)", "distance_to_the_next_conduction_band_eV": 0.39, "hole_mass_mₑ": 26, "hole_masses_by_direction_mₑ": {"at 18° from [1−1−1]": 16, "at 22° from [101]": 32, "at 11° from [11−1]": 47}, "hole_density_of_states_mass_mₑ": 14, "effective_density_of_valence_states_at_300_K_per_cm3": 1.4e+21, "valence_top_at": "near k = (0.33, 0, 0.5)", "distance_to_the_next_valence_band_eV": 0.0}, "structure": {"cell": {"a": 7.988, "b": 8.534, "c": 9.824, "alpha": 76.58, "beta": 68.18, "gamma": 74.18}, "sites": [["N", "2i", 0.1169, 0.0601, 0.0961], ["H", "2i", 0.0672, 0.8224, 0.186], ["H", "2i", 0.0444, 0.6071, 1.0052], ["H", "2i", 0.153, 0.9061, 0.2904], ["H", "2i", 0.2178, 0.0454, 0.7123], ["H", "2i", 0.2257, 0.2591, 0.9539], ["H", "2i", 0.3007, 0.8393, 0.1197], ["H", "2i", 0.3132, 0.1778, 0.1038], ["H", "2i", 0.3817, 0.0691, 0.9505], ["H", "2i", 0.407, 0.5548, 0.923], ["H", "2i", 0.5177, 0.8288, 0.74], ["Mo", "2i", 0.2692, 0.6879, 0.6663], ["Pt", "2i", 0.373, 0.5248, 0.4306], ["C", "2i", 0.0413, 0.7777, 0.6111], ["C", "2i", 0.0595, 0.8583, 0.8718], ["C", "2i", 0.1267, 0.6915, 0.9279], ["C", "2i", 0.1606, 0.8984, 0.1786], ["C", "2i", 0.2187, 0.9236, 0.7751], ["C", "2i", 0.2226, 0.465, 0.6713], ["C", "2i", 0.2672, 0.1469, 0.023], ["C", "2i", 0.2804, 0.4915, 0.2952], ["C", "2i", 0.3212, 0.6647, 0.8858], ["C", "2i", 0.3789, 0.8082, 0.7911], ["C", "2i", 0.397, 0.7859, 0.4604], ["O", "2i", 0.0907, 0.1661, 0.4194], ["O", "2i", 0.1693, 0.3417, 0.7132], ["O", "2i", 0.2248, 0.4672, 0.2107], ["O", "2i", 0.4636, 0.8699, 0.3524]], "relaxed_in": "r²SCAN+rVV10", "starting_structure": "a measured one from the Crystallography Open Database"}, "ground_state": {"method": "r²SCAN+rVV10", "program": "dft", "energy_above_hull_meV_per_atom": 295, "magnetic_order": "none"}, "notes_on_the_results": {"notes": ["Electrons, whose edge lies at the zone-boundary point k = (0, 0, 0.5): 13.2 mₑ at 18° from c, 39.8 at 13° from the normal to the ac plane and 58 at 9° from a, with a harmonic mean of 25.4. Their density-of-states mass, with all bands and valleys, is 11.4 mₑ. At the edge's own wavevector, the next band lies 0.46 eV higher. Among the states within 0.1 eV of the edge, that vertical distance falls to about 0.39 eV.", "HSE06 puts the valence top at zone-boundary point k = (0.5, 0, 0.5), so the holes' masses may differ from these.", "The remaining notes are on the crystal's structure and ground state.", "In our tests on crystals of molecules, so narrow a gap in r²SCAN+rVV10 was typically 25 to 40% narrower than HSE06's."], "on_the_method": {"known_error": "We have no test on crystals of molecules or on bands as narrow as its electrons' and holes', whose masses depend strongly on the functional, and whose real carriers often hop as small polarons."}}, "run_times": {"this_property": ["r²SCAN+rVV10 single point with band energies, 6 runs (56 atoms, 18 k-points): from 12 s (bands at 1 k-point) to 96 s (bands at 320 k-points) on 16 vCPUs (Intel Xeon), summing to 5.2 min.", "BoltzTraP2, band interpolation and Boltzmann transport (56 atoms, 5 bands, 584 irreducible k-points): 6 s on 4 vCPUs (Intel Xeon).", "Together these used 83 vCPU-minutes."]}}